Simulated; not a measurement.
{"material": "amorphous Si₅₀H₃₃N₁₇ at 1.855 g/cm³", "family": "covalent amorphous films", "design": {"base": "Si", "second": "N", "second_percent": 17, "third": "H", "third_percent": 33, "fourth": null, "fourth_percent": 0, "packing": 80}, "nominal_atomic_percent": {"H": 33.0, "N": 17.0, "Si": 50.0}, "method": "One cell of this glass, which learned potentials quenched from the melt and DFT then relaxed. One cell's values scatter about the glass's. Springs hindered gas molecules from forming while it was hot, and where there is Si they also hinder any O from bonding to C or H. The density is an input. So fast a quench leaves far more dangling bonds than a real film has, and the composition may really crystallise or unmix. VASP then calculated the cells in r²SCAN+rVV10 at one k-point, without spin. A learned potential proposes how the ions follow a strain or a field, and directions in which it slides are pinned. That can leave one cell's modulus a fifth too high. The moduli are Voigt's averages, an upper bound. Neighbours are counted within 0.4 Å of the sum of their covalent radii but not across four-membered rings, and their means are over the atoms other than hydrogen. The mean bond length averages each kind of bond's median, and leaves out bonds to hydrogen. The formation energy is from the elements' crystals and molecules, with no correction. The electrons' responses are plain r²SCAN's. The spectrum is of independent electrons on a finer mesh, with the empty bands raised by HSE06's shift. The index is at 633 nm, from ε∞ in a finite field, with that spectrum's dispersion.", "check_against_measurements": {"summary": "Against measurements on deposited films, at their measured densities, this method's mean error, and its root-mean-square error in a change, were: Young's modulus 15% high and 31% (9 cases, and 4 with no value); index 31% high and 76% (10 cases, and 7 with no value); dielectric constant κ 4% low and 23% (13 cases, and 1 with no value). Over amorphous materials of all sorts, they were 1% high and 2% for 50 bond lengths, and 1% high and 13% for 53 coordination numbers. The index did no better than predicting no change. No formation energy or thermal conductivity was compared.", "properties": {"Young's modulus": {"bar": "missed, with an error in a change of 31%, against a bar of 22% and 143% for predicting no change", "least_change_taken_as_resolved": "37%"}, "dielectric constant κ": {"bar": "missed, with an error in a change of 23%, against a bar of 15% and 40% for predicting no change", "least_change_taken_as_resolved": "27%"}, "mean bond length": {"bar": "missed, with an error in a change of 2.7% among films, against a bar of 2% and 22% for predicting no change", "least_change_taken_as_resolved": "4%"}, "mean coordination number": {"bar": "missed, with an error in a change of 13% (15% among films), against a bar of 10% and 69% for predicting no change", "least_change_taken_as_resolved": "17%"}}, "failed": {"refractive index": "an error in a change of 76%, against a bar of 3.5% and 18% for predicting no change"}}, "atoms_in_the_cell": {"H": 42, "N": 22, "Si": 64}, "density_g_per_cm3": 1.855, "youngs_modulus_gpa": 54.627, "mean_coordination": 3.744, "mean_bond_length_angstrom": 2.113, "formation_energy_ev_per_atom": -0.176, "pressure_gpa": -0.229, "bulk_modulus_gpa": 35.772, "shear_modulus_gpa": 21.93, "failures": [], "structure_from_the_learned_potential": {"cubic_cell_side_angstrom": 12.435, "positions_angstrom": {"H": [[3.653, 11.832, 0.567], [8.935, 2.541, 2.29], [8.518, 1.234, 1.379], [10.47, 1.306, 4.25], [4.013, 6.79, 3.091], [5.362, 2.072, 0.825], [8.57, 4.785, 4.089], [5.149, 1.26, 4.713], [6.998, 2.781, 4.404], [8.229, 8.558, 1.826], [5.683, 5.256, 2.275], [11.891, 11.489, 4.313], [11.358, 0.438, 2.2], [3.899, 2.361, 1.523], [3.159, 11.212, 2.017], [3.805, 10.975, 3.796], [9.272, 12.369, 12.246], [3.999, 11.432, 11.055], [2.916, 8.553, 2.173], [12.003, 2.673, 0.67], [7.801, 0.259, 4.91], [2.915, 4.356, 12.159], [7.797, 10.911, 0.927], [5.88, 8.977, 2.471], [4.9, 6.944, 0.701], [6.937, 5.747, 0.307], [6.795, 11.657, 2.968], [12.421, 6.45, 11.562], [5.443, 6.712, 5.023], [8.271, 6.381, 2.378], [0.841, 3.592, 3.088], [1.922, 2.465, 0.614], [8.37, 11.384, 7.059], [6.535, 7.688, 11.264], [7.311, 9.224, 7.382], [11.394, 12.169, 11.712], [10.506, 3.63, 3.009], [11.518, 5.057, 0.854], [9.257, 4.146, 0.845], [2.627, 5.517, 2.19], [6.749, 0.116, 10.903], [7.415, 2.242, 12.238]], "N": [[0.804, 7.247, 3.039], [8.173, 7.27, 4.868], [3.14, 11.082, 1.013], [0.716, 9.55, 1.236], [8.861, 1.533, 2.282], [11.909, 9.264, 11.2], [10.466, 7.909, 9.208], [1.426, 9.841, 3.89], [11.227, 7.623, 1.132], [8.553, 8.971, 2.69], [5.8, 11.329, 7.136], [6.078, 8.362, 3.251], [10.308, 10.199, 0.926], [7.531, 10.124, 4.981], [9.448, 11.475, 3.31], [6.775, 1.663, 6.787], [4.421, 2.41, 0.658], [3.735, 8.629, 4.908], [9.815, 6.084, 11.636], [11.202, 9.13, 3.394], [0.476, 4.533, 3.151], [10.635, 6.205, 3.561]], "Si": [[4.382, 1.476, 9.059], [6.158, 0.442, 7.892], [7.562, 8.67, 4.05], [4.578, 4.017, 6.264], [1.651, 10.651, 0.28], [9.246, 4.422, 11.816], [8.369, 6.765, 6.55], [1.21, 9.516, 10.719], [10.51, 7.572, 7.476], [1.604, 0.838, 6.683], [4.338, 8.13, 8.144], [8.885, 6.179, 3.698], [11.234, 3.983, 6.016], [7.451, 7.946, 10.115], [5.892, 4.605, 8.226], [2.169, 7.789, 9.347], [11.29, 6.281, 0.069], [8.503, 10.12, 10.33], [5.978, 2.303, 5.365], [9.914, 9.983, 2.594], [10.745, 9.494, 9.883], [11.317, 4.604, 3.776], [11.772, 5.589, 7.668], [2.931, 10.146, 4.678], [1.435, 8.852, 7.341], [0.427, 12.421, 11.738], [4.792, 7.599, 4.035], [4.395, 10.561, 7.883], [8.885, 1.804, 9.365], [0.461, 3.35, 10.162], [11.748, 9.394, 6.642], [7.618, 12.278, 9.712], [10.54, 3.219, 10.313], [12.234, 10.059, 4.447], [1.197, 5.492, 9.143], [8.982, 10.923, 0.034], [11.868, 1.725, 6.397], [1.665, 5.756, 3.288], [7.254, 10.494, 6.642], [4.335, 3.927, 12.218], [11.52, 7.491, 2.836], [7.599, 2.951, 7.67], [10.654, 0.649, 8.047], [11.672, 10.992, 8.33], [0.376, 1.48, 8.67], [1.514, 8.762, 2.552], [9.852, 4.839, 8.777], [1.158, 11.67, 9.628], [3.093, 7.681, 6.231], [7.486, 3.067, 10.978], [7.851, 11.541, 4.001], [3.526, 11.825, 9.699], [10.116, 0.606, 2.994], [5.562, 5.624, 0.842], [0.703, 2.252, 12.244], [9.438, 6.748, 10.065], [1.811, 4.372, 7.249], [3.135, 2.45, 7.328], [6.476, 6.955, 8.184], [2.408, 10.986, 6.741], [11.63, 9.177, 0.47], [8.992, 4.447, 6.64], [5.295, 3.389, 10.162], [2.81, 5.486, 5.471]]}}, "structure_relaxed_by_dft": {"cubic_cell_side_angstrom": 12.435, "positions_angstrom": {"H": [[3.756, 11.7, 0.622], [8.905, 2.51, 2.409], [8.524, 1.271, 1.372], [10.624, 1.298, 4.161], [4.065, 6.658, 3.124], [5.312, 2.267, 0.805], [8.512, 4.783, 4.047], [5.154, 1.206, 4.724], [7.052, 2.672, 4.394], [8.194, 8.583, 1.822], [5.741, 5.315, 2.196], [11.924, 11.469, 4.336], [11.382, 0.316, 2.088], [3.932, 2.659, 1.624], [3.154, 11.131, 2.06], [3.867, 10.836, 3.809], [9.374, 12.393, 12.222], [4.005, 11.343, 11.081], [2.931, 8.477, 2.165], [12.077, 2.646, 0.677], [7.873, 0.272, 4.944], [2.844, 4.543, 12.155], [7.83, 11.022, 0.942], [5.786, 9.017, 2.569], [4.912, 7.139, 0.818], [6.91, 5.94, 0.215], [6.837, 11.682, 2.994], [12.416, 6.475, 11.492], [5.473, 6.642, 5.069], [8.233, 6.417, 2.339], [0.686, 3.624, 2.634], [2.011, 2.438, 0.511], [8.415, 11.32, 7.117], [6.471, 7.807, 11.243], [7.344, 9.149, 7.357], [11.418, 12.196, 11.672], [10.469, 3.598, 2.944], [11.567, 5.046, 0.788], [9.288, 4.234, 0.912], [2.662, 5.466, 2.247], [6.701, 0.057, 10.933], [7.282, 2.337, 12.372]], "N": [[0.8, 7.207, 3.043], [8.16, 7.264, 4.85], [3.148, 11.015, 1.052], [0.731, 9.535, 1.237], [8.923, 1.51, 2.271], [11.923, 9.295, 11.192], [10.441, 7.932, 9.217], [1.43, 9.792, 3.884], [11.26, 7.617, 1.113], [8.519, 8.999, 2.685], [5.842, 11.288, 7.183], [6.035, 8.37, 3.312], [10.311, 10.186, 0.932], [7.576, 10.134, 4.994], [9.49, 11.462, 3.323], [6.77, 1.638, 6.809], [4.377, 2.651, 0.712], [3.675, 8.499, 4.91], [9.807, 6.121, 11.646], [11.201, 9.099, 3.39], [0.419, 4.504, 3.062], [10.596, 6.188, 3.522]], "Si": [[4.453, 1.455, 9.149], [6.205, 0.414, 7.935], [7.545, 8.684, 4.052], [4.6, 3.97, 6.24], [1.678, 10.62, 0.272], [9.223, 4.467, 11.876], [8.342, 6.77, 6.537], [1.227, 9.502, 10.708], [10.459, 7.595, 7.479], [1.668, 0.853, 6.693], [4.317, 8.09, 8.113], [8.846, 6.177, 3.656], [11.217, 4.007, 5.971], [7.431, 8.006, 10.123], [5.902, 4.592, 8.213], [2.157, 7.773, 9.325], [11.314, 6.293, 0.038], [8.516, 10.162, 10.35], [6.0, 2.255, 5.359], [9.914, 9.965, 2.598], [10.744, 9.529, 9.88], [11.272, 4.572, 3.719], [11.702, 5.602, 7.652], [2.941, 10.047, 4.675], [1.396, 8.812, 7.326], [0.456, 12.412, 11.711], [4.797, 7.51, 4.071], [4.4, 10.533, 7.894], [8.765, 1.887, 9.487], [0.409, 3.358, 10.131], [11.716, 9.409, 6.656], [7.632, 12.307, 9.765], [10.488, 3.234, 10.345], [12.24, 10.026, 4.445], [1.127, 5.482, 9.104], [9.017, 10.967, 0.05], [11.954, 1.762, 6.376], [1.634, 5.687, 3.296], [7.292, 10.457, 6.665], [4.27, 4.112, 12.195], [11.517, 7.464, 2.822], [7.608, 2.927, 7.683], [10.595, 0.685, 7.925], [11.651, 11.056, 8.31], [0.371, 1.469, 8.665], [1.526, 8.715, 2.542], [9.794, 4.869, 8.802], [1.194, 11.645, 9.595], [3.014, 7.57, 6.242], [7.432, 3.112, 11.086], [7.9, 11.557, 4.02], [3.568, 11.793, 9.727], [10.187, 0.569, 2.94], [5.551, 5.796, 0.797], [0.752, 2.248, 12.193], [9.4, 6.783, 10.082], [1.774, 4.149, 7.353], [3.27, 2.39, 7.386], [6.463, 6.956, 8.183], [2.421, 10.946, 6.728], [11.642, 9.185, 0.469], [8.972, 4.439, 6.649], [5.276, 3.456, 10.191], [2.697, 5.34, 5.523]]}}, "run_times": ["melt and quenches on learned NEPs in LAMMPS, and an anneal on PET-MAD-S 1.6, 6 runs (128 to 132 atoms): 5,037 to 5,230 s each on 4 vCPUs (AMD EPYC).", "r²SCAN+rVV10 relaxation in VASP, 6 runs (128 to 132 atoms): 377 to 1,442 s each on 16 vCPUs (AMD EPYC, Intel Xeon).", "r²SCAN response to a field in VASP, 4 runs (128 to 132 atoms): 1,192 to 3,266 s each on 16 vCPUs (AMD EPYC, Intel Xeon).", "r²SCAN+rVV10 force constants in VASP, 4 runs (128 to 132 atoms): 549 to 1,252 s each on 16 vCPUs (AMD EPYC, Intel Xeon).", "r²SCAN+rVV10 elastic constants in VASP, 6 runs (128 to 132 atoms): 939 to 1,664 s each on 16 vCPUs (AMD EPYC, Intel Xeon).", "HSE06 levels in VASP, 4 runs (128 to 132 atoms): 140 to 161 s each on 16 vCPUs (AMD EPYC).", "r²SCAN optical spectrum in VASP, 4 runs (128 to 132 atoms): 448 to 3,599 s each on 16 vCPUs (AMD EPYC, Intel Xeon).", "r²SCAN response to a field in VASP (again, by damped steps, as the Born charges had missed their sum rule) (128 atoms): 2,706 s on 16 vCPUs (Intel Xeon)."]}